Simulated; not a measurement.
{"reaction": "AlI3 + H2O → AlI2(OH) + HI", "what": "Exchange of I in aluminium triiodide with H2O, in the gas", "ligands": {"OH": "hydroxo"}, "about": "Each species is calculated as one uncharged molecule in vacuum, in its lowest form found, whatever its form in a real solid, liquid or vapour. Molecules are chosen to fill series, and some have never been made.", "series": ["Exchange of I in MI3 with H2O, in the gas", "Exchange of X in AlX3 with H2O, in the gas", "Exchange of I in AlI3 with a co-reactant, in the gas"], "method": {"program": "The DFT code, in Gaussian basis sets, with all electrons and scalar relativity (X2C).", "structures": "Shapes, conformers and spins were searched with the learned potential OrbMol-v2. The lowest few of each spin were then relaxed in PBE0-D3(BJ), which also gave the harmonic vibrations. That used x2c-TZVPPall on C and H, and the energies' basis on other atoms.", "energies": "Single points on those structures, each with a search for lower electronic states, in x2c-TZVPPall (quadruple zeta from K on) with added diffuse functions, and with no counterpoise correction. Open shells are unrestricted, and so is a singlet where that lowers it. Each species has the spin that is lowest in ωB97M-V, which is the main method. ωB97M(2) is a double hybrid.", "CCSD(T)": "On restricted Hartree–Fock orbitals, in x2c-TZVPPall, plus MP2's change on going to x2c-QZVPPall with added diffuse functions. Hf to Hg instead have cc-pwCVTZ-PP and cc-pwCVQZ-PP, with core potentials. The valence is correlated, with any shells just under it, and the rest is frozen. It isn't extrapolated to a complete basis.", "thermal_terms": "An ideal gas at 1 bar, of rigid rotors with PBE0-D3(BJ)'s unscaled harmonic vibrations. The entropy of modes under about 100 cm⁻¹ is damped by Grimme's formula. Only one conformer counts, so entropies and free energies of floppy molecules are rough. All the methods share these terms, and the spin–orbit shift.", "charges_and_bond_orders": "Intrinsic charges and spin populations come from the DFT code's own form of intrinsic atomic orbitals, and bond orders are Wiberg–Mayer indices in similar orbitals.", "spin_orbit_coupling": "Its shift is that of self-consistent two-component PBE0, in a triple-zeta basis with spin–orbit core potentials on heavy atoms. A light degenerate radical has its first-order lowering instead, and a free F, Cl or Br atom has its hydride's shift plus that lowering (an atom's from the DFT code's built-in PBE atom)."}, "check_against_measurements": "This reaction counts as unchecked, as the check had too few cases like it. On 30 measured exchange enthalpies (nearly all the mean, per ligand, of replacing all of a centre's halides, methyls or hydrides with HF or water), ωB97M-V is off by a mean of 5 kJ/mol (11%), and passes the marks that were set beforehand.", "check_of_the_search": "Of 139 random reactions that were searched again, with 2.5 times the effort and other random starts, 0 of 263 species and 2 of 32 saddles came out over 4 kJ/mol lower. The largest fall in a barrier was 41 kJ/mol (13%). The reaction enthalpies moved by a mean of 0.1 kJ/mol (0.04%). That leaves out 1 whose repeat hadn't ended.", "products_less_reactants": {"enthalpy_at_298_K_kJ_per_mol": {"ωB97M-V": 5.7, "PBE0-D3(BJ)": 18.3, "r²SCAN-D4": 5.9, "ωB97M(2)": 9.9, "CCSD(T)": 7.5}, "agreement": "The 5 values agree on its sign. They span 13 kJ/mol, or 219% of ωB97M-V's.", "its_parts_kJ_per_mol": {"ωB97M-V electronic energy": 15.6, "spin–orbit shift": 0.6, "PBE0-D3(BJ) zero-point energy": -8.9, "heating to 298 K": -1.6}, "PBE0-D3(BJ)_entropy_at_298_K_J_per_mol_K": 13, "ωB97M-V_Gibbs_energy_at_1_bar_kJ_per_mol": {"298 K": 2, "500 K": -2, "700 K": -7}, "D3(BJ)_dispersion's_part_of_PBE0's_value_kJ_per_mol": 4.4}, "barrier": {"path": "One step, in the reactant's spin, in which one molecule of the co-reactant binds to the centre, and passes a hydrogen to the leaving ligand's donor atom. No other mechanism was searched, and one may be faster. Any complex of the two reactants isn't calculated here. Where a Lewis acid meets a base such as NH3 or H2O, the barrier from their complex can be higher by 100 kJ/mol or more.", "search": "It's the lowest found in 16 tries with the learned potential OrbMol-v2, refined in PBE0-D3(BJ). It was followed downhill to both sides in PBE0-D3(BJ) too.", "check_against_measurements": "This kind of step is unchecked, as the check had no such case. A check on 9 measured activation energies (of β-hydride elimination from alkyls of B, Al and Ga, and of the decay of SiH4, Si2H6 and GeH4) missed its marks, as only 5 gave a saddle in PBE0. With ωB97M-V added for such saddles, 9 of the same cases give one, and ωB97M-V is off by a mean of 10 kJ/mol (6.3%), and most on Si2H6, whose saddle lies under its products. Its changes between like molecules are 83% off, and too few are clear for a verdict.", "notes": ["The saddle lies below the separate reactants, which first bind to each other.", "In enthalpy the saddle lies below the separate products, so parting those takes more than this barrier."], "from_the_separate_reactants_to_the_saddle_without_tunnelling": {"enthalpy_at_298_K_kJ_per_mol": {"ωB97M-V": -7.4, "PBE0-D3(BJ)": -6.4, "r²SCAN-D4": -15.2, "ωB97M(2)": -1.6, "CCSD(T)": -4.3}, "agreement": "The 5 values leave its sign open, as at least one is within 4 kJ/mol of zero. They span 14 kJ/mol, or 183% of ωB97M-V's.", "its_parts_kJ_per_mol": {"ωB97M-V electronic energy": 3.0, "spin–orbit shift": 1.0, "PBE0-D3(BJ) zero-point energy": -7.6, "heating to 298 K": -3.8}, "PBE0-D3(BJ)_entropy_at_298_K_J_per_mol_K": -129, "ωB97M-V_Gibbs_energy_at_1_bar_kJ_per_mol": {"298 K": 31, "500 K": 58, "700 K": 84}, "D3(BJ)_dispersion's_part_of_PBE0's_value_kJ_per_mol": -8.4}, "saddle_in_PBE0-D3(BJ)": {"imaginary_wavenumber_cm⁻¹": 257, "breaking": [{"bond": "O–H", "length_Å": 1.749, "order": 0.11}, {"bond": "Al–I", "length_Å": 2.914, "order": 0.38}], "forming": [{"bond": "I–H", "length_Å": 1.673, "order": 0.83}, {"bond": "Al–O", "length_Å": 1.734, "order": 0.63}], "moving_hydrogen's_intrinsic_charge_e": 0.16, "centre's_intrinsic_charge_e": 0.72, "atoms_Å": "Al 0.000 0.000 0.000; I 1.469 -1.165 -1.613; I 0.755 2.815 -0.045; I 0.059 -0.618 2.384; O -1.483 0.643 -0.630; H -0.718 2.215 -0.566; H -1.837 0.330 -1.462"}}, "rates": {"method": "Transition-state theory for this one path, with no tunnelling or recrossing, for a free precursor molecule in 100 Pa of the co-reactant. It's capped where the step or its reverse would outrun the collisions of hard spheres 5 Å across. Where the two bind by over about 90 kJ/mol, most of the precursor can be held as their complex, and reacts more slowly than this. It's the forward rate alone, in the high-pressure limit, so a small molecule at a reactor's pressure can be far slower, and a surface far faster. The rates aren't checked against measurements, and an error of 10 kJ/mol changes one 8-fold at 300 °C. The methods share their entropies, whose error can be tenfold too, and isn't in the spread.", "200 °C": {"log10_of_the_rate_per_s": {"ωB97M-V": 4.0, "PBE0-D3(BJ)": 3.9, "r²SCAN-D4": 4.8, "ωB97M(2)": 3.4, "CCSD(T)": 3.7}, "spread_across_methods_in_powers_of_ten": 1.5, "in_ωB97M-V": {"set_by": "the saddle", "ΔH_kJ_per_mol": -6, "log10_of_the_prefactor_of_exp(−ΔH/RT)_per_s": 3.3}}, "300 °C": {"log10_of_the_rate_per_s": {"ωB97M-V": 3.9, "PBE0-D3(BJ)": 3.8, "r²SCAN-D4": 4.6, "ωB97M(2)": 3.4, "CCSD(T)": 3.6}, "spread_across_methods_in_powers_of_ten": 1.2, "in_ωB97M-V": {"set_by": "the saddle", "ΔH_kJ_per_mol": -5, "log10_of_the_prefactor_of_exp(−ΔH/RT)_per_s": 3.4}}, "400 °C": {"log10_of_the_rate_per_s": {"ωB97M-V": 3.9, "PBE0-D3(BJ)": 3.8, "r²SCAN-D4": 4.5, "ωB97M(2)": 3.4, "CCSD(T)": 3.7}, "spread_across_methods_in_powers_of_ten": 1.0, "in_ωB97M-V": {"set_by": "the saddle", "ΔH_kJ_per_mol": -4, "log10_of_the_prefactor_of_exp(−ΔH/RT)_per_s": 3.6}}}, "species": [{"species": "AlI3", "name": "aluminium triiodide", "formula": "AlI3", "spin": "singlet", "starts_relaxed": {"by the learned potential": 16, "by DFT, until clearly higher": 3}, "in_PBE0-D3(BJ)": {"bonds_to_the_centre": [{"ligand": "I", "count": 3, "distances_Å": {"Al–I": 2.451}, "bond_order": 1.1, "relaxed_force_constant_N_per_m": 178, "ligand's_intrinsic_charge_e": -0.16}], "angles_degrees": {"I–Al–I": [120]}, "centre's_charge_e": {"intrinsic": 0.47, "Bader": 2.15}, "dipole_moment_D": 0.0, "highest_filled_level_eV": -7.75, "orbital_gap_eV": 5.8, "zero_point_energy_kJ_per_mol": 7.8, "entropy_at_298_K_J_per_mol_K": 366, "strongest_harmonic_infrared_bands_[cm⁻¹,km/mol]": [[143, 5], [433, 258]], "atoms_Å": "Al 0.000 0.000 0.000; I 0.652 -1.503 -1.823; I -0.032 2.424 -0.360; I -0.620 -0.922 2.185"}}, {"species": "H2O", "name": "water", "formula": "H2O", "smiles": "O", "spin": "singlet"}, {"species": "AlI2(OH)", "name": "hydroxodiiodoaluminium", "formula": "HAlI2O", "spin": "singlet", "starts_relaxed": {"by the learned potential": 24, "by DFT, until clearly higher": 3}, "in_PBE0-D3(BJ)": {"bonds_to_the_centre": [{"ligand": "I", "count": 1, "distances_Å": {"Al–I": 2.445}, "bond_order": 1.11, "relaxed_force_constant_N_per_m": 183, "ligand's_intrinsic_charge_e": -0.17}, {"ligand": "I", "count": 1, "distances_Å": {"Al–I": 2.459}, "bond_order": 1.08, "relaxed_force_constant_N_per_m": 175, "ligand's_intrinsic_charge_e": -0.2}, {"ligand": "OH", "count": 1, "distances_Å": {"Al–O": 1.681}, "bond_order": 0.81, "relaxed_force_constant_N_per_m": 419, "ligand's_intrinsic_charge_e": -0.48}], "angles_degrees": {"I–Al–I": [121], "I–Al–O": [118, 121]}, "centre's_charge_e": {"intrinsic": 0.85, "Bader": 2.3}, "dipole_moment_D": 1.21, "highest_filled_level_eV": -7.82, "orbital_gap_eV": 6.28, "zero_point_energy_kJ_per_mol": 41.5, "entropy_at_298_K_J_per_mol_K": 361, "strongest_harmonic_infrared_bands_[cm⁻¹,km/mol]": [[350, 98], [431, 149], [645, 264], [883, 89], [3961, 105]], "atoms_Å": "Al 0.000 0.000 0.000; I 0.741 -2.264 -0.551; I 1.176 1.973 -0.877; O -1.341 0.165 1.000; H -1.693 1.014 1.261"}}, {"species": "HI", "name": "hydrogen iodide", "formula": "HI", "smiles": "I", "spin": "singlet"}], "run_times": ["search over shapes, conformers and spins, with the learned potential OrbMol-v2, 4 runs (2 to 5 atoms): 10 to 23 s each on 4 vCPUs (AMD EPYC).", "PBE0-D3(BJ) relaxations and vibrations, in the DFT code, 4 runs (2 to 5 atoms): 7 to 299 s each on 4 vCPUs (AMD EPYC).", "single points in four functionals, with PBE0's charges and bond orders, in the DFT code, 4 runs (2 to 5 atoms): 8 to 78 s each on 4 vCPUs (AMD EPYC).", "PBE0 single points without and with spin–orbit coupling, in the DFT code, 5 runs (2 to 7 atoms): 3 to 13 s each on 4 vCPUs (AMD EPYC).", "CCSD(T) in a triple-zeta basis, and MP2 in a quadruple-zeta one, in the DFT code, 2 runs (4 to 7 atoms): 15 to 140 s each on 16 vCPUs (AMD EPYC, Intel Xeon).", "CCSD(T) in a triple-zeta basis, and MP2 in a quadruple-zeta one, in the DFT code, 2 runs (2 to 3 atoms): 3 s each on 4 vCPUs (AMD EPYC).", "CCSD(T) in a triple-zeta basis, and MP2 in a quadruple-zeta one, in the DFT code (5 atoms): 32 s on 8 vCPUs (AMD EPYC).", "search for the saddle point, with the learned potential OrbMol-v2 (7 atoms): 89 s on 4 vCPUs (AMD EPYC).", "PBE0-D3(BJ) saddle search and vibrations, in the DFT code (7 atoms): 658 s on 8 vCPUs (AMD EPYC).", "single points in four functionals, with PBE0's charges and bond orders, in the DFT code (7 atoms): 121 s on 8 vCPUs (AMD EPYC)."]}